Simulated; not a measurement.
{"formula": "PbS2", "space_group": "Pnnm", "property": "point defect", "of": {"defect": "Pb vacancy"}, "method": {"name": "r²SCAN+rVV10 supercell at one k-point, searched from several starting structures in PBEsol, corrected for its size, and set against HSE06's band edges", "program": "VASP 6.6.1, with our DFT code for the band edges and the permittivity, and pydefect 0.10.1 for the correction"}, "notes": ["Charges from +2 to −4 were calculated, in a supercell of 48 atoms whose images lie 11.2 Å apart. There, at one mean-value k-point, away from Γ, VASP relaxed 15 defect structures with PBEsol, and then, with r²SCAN+rVV10, the best at each charge that the defect held. A relaxation stops, often at its first step in the second functional, once it is predicted to gain under 4 meV more in the first or 8 meV in the second, and that gain is counted. One that runs out of steps may have up to 50 meV left. The size correction (after Kumagai and Oba) uses a static permittivity taken as 25 to 49 by axis. In our DFT code's perturbation theory with r²SCAN a polar vibration is imaginary, at 67i cm⁻¹, so the crystal has no static permittivity of its own, and that vibration is taken as real and very soft.", "The remaining notes are on the crystal's structure and ground state.", "With spin–orbit coupling a gap in r²SCAN+rVV10 is usually too narrow, so it needn't be nearer the real one than the gap without."], "caution": "Some of these results are doubtful; see the notes after them.", "structure": {"cell": {"a": 5.369, "b": 7.07, "c": 4.348}, "sites": [["Pb", "2a", 0, 0, 0], ["S", "4g", 0.1446, 0.4023, 0]], "relaxed_in": "r²SCAN+rVV10", "starting_structure": "a calculated one from the Open Quantum Materials Database"}, "values": {"stable_charges": null, "transition_levels": null, "formation_energy_with_fermi_level_at_valence_band_top_eV": null, "formation_energy_with_fermi_level_in_mid_gap_eV": null}, "ground_state": {"method": "r²SCAN+rVV10", "program": "our DFT code", "energy_above_hull_meV_per_atom": 109, "magnetic_order": "none"}, "notes_on_the_results": {"notes": ["By its imaginary polar vibration the perfect crystal would distort at 0 K, and these numbers are for the undistorted form.", "The band edges are HSE06's, by our DFT code, 1.0 eV apart. Aligned by the mean electrostatic potential, HSE06's valence-band top lies 0.15 eV below r²SCAN+rVV10's, and its conduction-band bottom 0.26 eV above r²SCAN+rVV10's, whose gap is 0.63 eV with the supercell's settings. These values leave out spin–orbit coupling, which narrows the ground state's gap by 0.11 eV. Unless it is said below, a deep level stays put while those edges move, so its depth changes by that edge's shift.", "The defect's levels aren't settled, since at a charge of −2 and −4 the whole cell rearranged. Started from the same rearrangement, the perfect supercell falls by 0.26 eV in PBEsol, so at the search's rough settings the crystal itself isn't stable.", "These further numbers aren't settled. States at a charge of −2 and −4 aren't counted, since the whole cell rearranged. If they are counted, then by r²SCAN+rVV10's own states, at −2 and −4, the charge is −4 throughout the gap, and the uncounted state at a charge of −2 misses being stable by 0.24 eV. A rearranged cell's energy may include the 0.26 eV that the perfect supercell gains too. The formation energy in mid-gap is then −2.81 eV, under the conditions of growth that favour the defect most.", "The remaining notes are on the crystal's structure and ground state.", "Another structure of this formula, one from the Materials Project in space group I4/mcm, lies 82 meV per atom below the crystal.", "Spin–orbit coupling narrows the gap in r²SCAN+rVV10 little, if at all. In our tests on such compounds of Pb, Bi or Po, that gap was typically 20 to 30% narrower than HSE06's, which may itself be too wide."], "on_the_method": {"known_error": "This sort of defect wasn't checked systematically, but donors' levels deeper than 0.1 eV were 0.4 eV from measured ones on average, and anion vacancies' 0.6 eV; formation energies were 0.5 eV off for Schottky and Frenkel pairs, nearly all in halides, and a like calculation of neutral oxygen vacancies was 0.8 eV off."}}, "run_times": {"this_property": ["Our DFT code, r²SCAN single point, 2 runs (6 atoms): 5 s (72 k-points) and 9 s (240 k-points) on 4 vCPUs (AMD EPYC).", "Our DFT code, r²SCAN single point with band energies, 3 runs (6 atoms, 120 k-points): from 6 s (bands at 7 k-points) to 12 s (bands at 149 k-points) on 4 vCPUs (AMD EPYC), summing to 26 s.", "Our DFT code, HSE06 single point with band energies (6 atoms, 108 k-points, bands at 7 k-points): 72 s on 16 vCPUs (AMD EPYC).", "Our DFT code, r²SCAN single point with band energies (6 atoms, 120 k-points, bands at 4 k-points): 6 s on 4 vCPUs (Intel Xeon).", "Our DFT code, r²SCAN DFPT Γ-point phonons, permittivity and Born charges with their ground state (6 atoms, 120 k-points, 560-point k-mesh for the density and further k-points of its own for the field's response): 52 s on 16 vCPUs (AMD EPYC).", "pydefect, finite-size charge corrections, 15 runs: 2 to 4 s each on 4 vCPUs, summing to 37 s.", "Its runs, timed or not, include those on the perfect crystal, and any on an element, but not those behind its hull of competing phases."]}}